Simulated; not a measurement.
{"formula": "Zr3C2S", "space_group": "P6_3/mmc", "property": "plasma frequency and Fermi velocity", "method": {"name": "r²SCAN", "program": "The DFT code and BoltzTraP2 26.3.1", "known_error": "In our tests on 28 metals, its plasma frequencies missed the measured ones by 13% in the median and were mostly too high, most of all in the magnets Fe and FeSn, at 1.7 and 2.6 times the measured."}, "notes": ["BoltzTraP2 interpolated the bands from 300 irreducible k-points. The sums over the Fermi surface are at 300 K, without spin–orbit coupling. The plasma frequency is Drude's, unscreened. All electrons are taken to have one mean free path λ, which isn't calculated. Correlations that make electrons heavier are left out."], "values": {"plasma_frequency_eV": 3.17, "rms_fermi_velocity_1e5_m_per_s": 5.66, "resistivity_times_mean_free_path_1e-16_ohm_m2": 29.5, "lowest_plasma_frequency_eV": 2.62, "highest_plasma_frequency_eV": 3.41, "resistivity_times_mean_free_path_along_best_axis_1e-16_ohm_m2": 24.9, "resistivity_times_mean_free_path_along_worst_axis_1e-16_ohm_m2": 47.0}, "structure": {"cell": {"a": 3.41, "c": 17.556}, "sites": [["Zr", "2a", 0, 0, 0], ["Zr", "4f", "1/3", "2/3", 0.1444], ["C", "4f", "1/3", "2/3", 0.5795], ["S", "2b", 0, 0, 0.25]], "relaxed_in": "r²SCAN", "starting_structure": "a calculated one from the Open Quantum Materials Database"}, "ground_state": {"method": "r²SCAN", "program": "dft", "energy_above_hull_meV_per_atom": 0, "magnetic_order": "none"}, "notes_on_the_results": {"notes": ["The plasma frequency is 3.41 eV in the ab plane and 2.62 along c, with a root mean square of 3.17. On their own k-mesh, these sums have 0.18 states per eV and atom at the Fermi level.", "The resistivity times λ is 24.9 × 10⁻¹⁶ Ω m² in the ab plane and 47.0 along c, with a harmonic mean of 29.5."]}, "run_times": {"this_property": ["r²SCAN single point with band energies (12 atoms, 432 k-points, bands at 48 k-points): 17 s on 4 vCPUs (AMD EPYC).", "r²SCAN single point with band energies, 4 runs (12 atoms, 432 k-points): from 9 s (bands at 120 k-points) to 15 s (bands at 320 k-points) on 16 vCPUs (AMD EPYC), summing to 52 s.", "BoltzTraP2, band interpolation and Boltzmann transport, 3 runs (12 atoms, 5 bands): from 4 s (48 irreducible k-points) to 6 s (300 irreducible k-points) on 4 vCPUs (AMD EPYC), summing to 15 s.", "Together these used 16 vCPU-minutes."]}}